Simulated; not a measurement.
{"formula": "BaNiIrGa", "space_group": "R3m", "property": "relaxed structure and formation energy", "method": {"name": "r²SCAN", "program": "dft", "known_error": "On alloys and other crystals with few anions or none in our tests, it missed measured formation enthalpies by 0.05 eV per atom and volumes by 1.5% on average. Its competing phases and elements may have used any of our builds. Put on one zero, their energies agreed within 0.13 meV per atom in nine of ten, but about one magnetic run in fifty ended in another state."}, "notes": ["A learned potential took the relaxation's first steps, and DFT finished it. No distortion of lower symmetry was looked for, except any that an order of spins or orbitals brings, so the crystal may be unstable against one.", "The values with spin–orbit coupling rest on a further run, with no atom moved. All the others leave it out.", "The hull is built from a list of measured and predicted phases of these elements, in the same method. Most of those were relaxed by a learned potential and then loosely by DFT, which in a few left the potential's cell as it was.", "In our tests the cohesive energies of 22 transition metals missed by 0.4 eV per atom on average, and a compound carries its elements' errors in proportion.", "The states at the Fermi level are averaged over about 0.1 eV.", "Our list of phases has no other structure of this formula, so none was compared.", "This is the lowest state found from seven collinear starts."], "caution": "Some of these results are doubtful; see the notes after them.", "values": {"formation_energy_eV_per_atom": -0.364, "energy_above_hull_meV_per_atom": 66, "cohesive_energy_eV_per_atom": 4.53, "band_gap_eV": 0.0, "states_at_fermi_level_per_eV_per_atom": 0.67, "unenhanced_sommerfeld_coefficient_mJ_per_K2_per_mol_of_atoms": 1.57, "density_g_per_cm3": 8.54, "volume_Å3_per_atom": 22.26, "magnetic_order": "none", "formation_energy_with_spin_orbit_eV_per_atom": -0.364, "band_gap_with_spin_orbit_eV": 0.0, "states_at_fermi_level_with_spin_orbit_per_eV_per_atom": 0.9, "dimensions_of_bonding": 3, "is_polar": true, "nearest_neighbours_Å": {"Ir–Ga": 2.49, "Ni–Ir": 2.49, "Ba–Ni": 3.17}, "neighbours": {"Ba": "4 Ni (1 at 3.17 and 3 at 3.49 Å), 4 Ga (1 at 3.21 and 3 at 3.47 Å) and 6 Ir (3 at 3.73 and 3 at 3.76 Å)", "Ni": "3 Ir at 2.49 Å, 3 Ga at 2.57 Å and 4 Ba (1 at 3.17 and 3 at 3.49 Å)", "Ir": "3 Ni at 2.49 Å, 3 Ga at 2.49 Å and 6 Ba (3 at 3.73 and 3 at 3.76 Å)", "Ga": "3 Ir at 2.49 Å, 3 Ni at 2.57 Å and 4 Ba (1 at 3.21 and 3 at 3.47 Å)"}, "lowest_mixture_of_other_formulas": [{"formula": "BaIr2Ga2", "space_group": "Fddd", "share_of_atoms": 0.368, "formation_energy_eV_per_atom": -0.648, "structure_is_from": "OQMD"}, {"formula": "BaNi2Ga", "space_group": "R-3m", "share_of_atoms": 0.235, "formation_energy_eV_per_atom": -0.313, "structure_is_from": "OQMD"}, {"formula": "Ba8Ir7", "space_group": "P-6m2", "share_of_atoms": 0.221, "formation_energy_eV_per_atom": -0.312, "structure_is_from": "our own calculations"}, {"formula": "Ni3Ga", "space_group": "Pm-3m", "share_of_atoms": 0.176, "formation_energy_eV_per_atom": -0.278, "structure_is_from": "the Materials Project"}], "energy_above_that_mixture_meV_per_atom": 66}, "structure": {"cell": {"a": 4.267, "c": 16.942}, "sites": [["Ba", "3a", 0, 0, 0], ["Ni", "3a", 0, 0, 0.1873], ["Ir", "3a", 0, 0, 0.499], ["Ga", "3a", 0, 0, 0.8106]], "relaxed_in": "r²SCAN", "before_relaxation": {"source": "a calculated one from the Alexandria database", "space_group": "R3m", "cell": {"a": 4.313, "c": 17.022}, "sites": [["Ba", "3a", 0, 0, 0], ["Ni", "3a", 0, 0, 0.1882], ["Ir", "3a", 0, 0, 0.4988], ["Ga", "3a", 0, 0, 0.8099]]}}, "notes_on_the_results": {"notes": ["The formation energy is relative to bcc Ba, ferromagnetic fcc Ni, fcc Ir and α-Ga.", "Spin–orbit coupling's change in the states at the Fermi level is so large that it may come from a sharp peak in the density of states, and is then unreliable."]}, "run_times": {"relaxation_and_ground_state": ["The learned potential PET-OMat, first guess at the structure, which DFT may not use (4 atoms): 10 s on 4 vCPUs (AMD EPYC).", "r²SCAN single point, 8 runs: from 6 s (4 atoms, 320 k-points, light settings) to 30 s (8 atoms, 160 k-points, spin-polarised, light settings) on 4 vCPUs (AMD EPYC), summing to 1.8 min.", "r²SCAN single point, 4 runs (spin-polarised): from 18 s (8 atoms, 256 k-points, light settings) to 69 s (16 atoms, 80 k-points, light settings) on 16 vCPUs (AMD EPYC), summing to 2.7 min.", "r²SCAN relaxation, 4 runs (4 atoms, 500 k-points, spin-polarised): from 18 s (2 steps) to 39 s (7 steps) on 4 vCPUs (AMD EPYC), summing to 1.9 min.", "r²SCAN relaxation, 2 runs (4 atoms): 19 s (2,704 k-points, 4 steps) and 21 s (2,560 k-points, 5 steps) on 16 vCPUs (AMD EPYC).", "r²SCAN single point with band energies (4 atoms, 675 k-points, bands at 264 k-points): 25 s on 4 vCPUs (AMD EPYC).", "r²SCAN single point with density of states (4 atoms, 1,568 k-points): 24 s on 4 vCPUs (AMD EPYC).", "r²SCAN+SOC single point with density of states (4 atoms, 1,568 k-points): 33 s on 16 vCPUs (AMD EPYC).", "Together these used 82 vCPU-minutes."]}}